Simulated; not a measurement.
{"formula": "Zr2AuIn", "space_group": "Pmmm", "property": "orbital make-up of the electronic states", "method": {"name": "r²SCAN, with Löwdin's projections of the states", "program": "our DFT code", "known_error": "In our tests on 61 crystals, our DFT code and VASP agreed within 0.05 eV on a centre and 1 point on a share nine times in ten, but another choice of orbitals often changes a share by 10 to 60% of itself, and typically moves a centre by 0.1 eV, or by 0.3 for an early metal's d and 0.7 for a metal's p."}, "notes": ["Our DFT code projects the states on free atoms' orbitals, made orthogonal by Löwdin's method, and our own script averages over energy, so counts and shares are approximate.", "A shell's centre is the mean energy of the middle 80% of its filled states, over all its element's atoms, and its marks are the means around their 10% and 90% points. Its count includes its share of the bonds, so a formally empty shell has one too.", "Energies are from the Fermi level, and states are counted down to −12 eV, or −17 for Zr 4d, In 5s and In 5p. A shell may have gaps between its marks, so its centre is a mean and needn't be a level. Weight in a distant band can pull a mark far out, and the centre too.", "Densities of states are of both spins, and are converged to about 5%, except beside narrow peaks and in dips. Those at the Fermi level are averaged over about 0.1 eV, so beside a steep edge they take in its tail.", "The rest of the states lies in shells that aren't named, such as most elements' outer s, or in no orbital, as between the atoms. Most metals' empty p shells aren't projected on, so their neighbours' counts and shares take in part of that weight.", "These states are calculated without spin–orbit coupling, which would split Au 5d and In 5p."], "caution": "The crystal's structure or ground state is in some doubt; see the notes after the results.", "structure": {"cell": {"a": 3.204, "b": 4.232, "c": 6.125}, "sites": [["Zr", "2q", 0, 0, 0.2394], ["Au", "1f", 0.5, 0.5, 0], ["In", "1h", 0.5, 0.5, 0.5]], "relaxed_in": "r²SCAN", "starting_structure": "a calculated one from the Alexandria database"}, "values": {"filled_shells": {"Zr 4d": {"electrons_per_atom": 3.1, "centre_eV": -1.94, "lower_mark_eV": -5.4, "upper_mark_eV": -0.4}, "Au 5d": {"electrons_per_atom": 9.5, "centre_eV": -5.01, "lower_mark_eV": -5.7, "upper_mark_eV": -3.7}, "In 5s": {"electrons_per_atom": 1.1, "centre_eV": -6.23, "lower_mark_eV": -8.1, "upper_mark_eV": -2.7}, "In 5p": {"electrons_per_atom": 2.4, "centre_eV": -2.78, "lower_mark_eV": -6.2, "upper_mark_eV": -0.7}}, "states_at_the_fermi_level_per_eV_per_atom": 0.53, "mean_states_per_eV_per_atom_in_ranges_from_the_fermi_level": {"−1.5 to 0 eV": 0.76, "−0.3 to 0 eV": 0.51, "0 to 0.3 eV": 0.63, "0 to 1.5 eV": 0.6}, "shares_at_the_fermi_level_percent": {"Zr 4d": 74, "In 5p": 10, "Au 5d": 6, "In 5s": 1, "the rest": 9}, "states_at_the_fermi_level_per_eV_per_atom_of_its_element": {"Zr 4d": 0.79, "Au 5d": 0.12, "In 5s": 0.02, "In 5p": 0.22}}, "ground_state": {"method": "r²SCAN", "program": "our DFT code", "energy_above_hull_meV_per_atom": 43, "magnetic_order": "antiferromagnetic"}, "notes_on_the_results": {"notes": ["Within 1.5 eV of the Fermi level the density of states, per eV and atom and averaged over about 0.1 eV, is highest (1.08) at −0.70 eV. It stays above half of that from −2.23 to −0.38 eV, which reaches beyond those 1.5 eV. Within 1.5 eV of the Fermi level it is lowest (0.43) at +1.15 eV.", "The remaining notes are on the crystal's structure and ground state.", "Another structure of this formula, one from Alexandria in space group P4/mmm, lies 19 meV per atom below the crystal.", "DFT often gives a metal weak moments that the real one lacks, so this one's may not be real.", "Against the structure on which the magnetic orders were first compared, the lowest one's relaxation strains the crystal by up to 2.3%."]}, "run_times": {"this_property": ["Our DFT code, r²SCAN single point with density of states, 2 runs (8 atoms, 297 k-points, 1,920-point k-mesh for the density of states, spin-polarised): 43 to 52 s each on 16 vCPUs (Intel Xeon)."]}}